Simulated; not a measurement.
{"step": "Al(CH3)* + H* → Al* + CH4*", "face": "γ-TiAl(110)", "about": "Part of a network of reactions for the thermal atomic layer deposition of TiAl on itself. The slab was cut from the crystal at rev-vdW-DF2's lattice (a = 2.808, c = 4.064 Å), and is 8.4 Å thick, with its lowest 57% of atoms held and Al outermost. Its indices are those of the usual four-atom cell, whose a is √2 times that one. In rev-vdW-DF2 it had the lowest surface energy, by only 1 to 3%, of 8 endings of 5 low-index faces that aren't polar, each in its smallest cell, at chemical potentials midway between those of the film's equilibria with its two neighbouring solids. In rev-vdW-DF2's tests of this slab with Cl, CO and an adatom, a finer k-mesh than the energies' moved an energy of adsorption by up to 0.02 eV (1.3%), a wider cell (where the site was the same) by 0.02 eV (1.4%), and more held layers by 0.09 eV (6.0%), where the percentages are of those energies' mean size. The film is taken to be this form of the crystal, though it may grow in another, or be amorphous. The clean slab has no moment in rev-vdW-DF2, but r²SCAN+rVV10 has a magnetic state that is 5 meV an atom lower, which isn't used.", "method": "Plane-wave PAW DFT in our DFT code. rev-vdW-DF2 made the structures and vibrations, from starts that learned potentials proposed, and r²SCAN+rVV10, optB88-vdW and RPBE are single points on those structures. optB88-vdW is close kin to rev-vdW-DF2, so their agreement shows little, and RPBE has no dispersion, so it binds large fragments too weakly. A star marks what is adsorbed. Each fragment is alone in its cell on a clean face, where a film that grows is crowded and rough. Energies are electronic, with no zero-point energy unless they say so. The slab is Al48Ti36, with its lowest 48 atoms held, in a cell of 1.37 nm² by 25 Å, with a dipole correction. Its k-mesh is 2×2 shifted for structures and 3×3 for energies, which are extrapolated from a Gaussian smearing of 0.2 eV. Each energy had a search for lower electronic states. rev-vdW-DF2's also tested for a magnet, and the other methods have spin only where it found one. Wavenumbers are with the slab held still, so by the reduced mass the stretch of a bond to one of its atoms is too low, by up to about half where that atom is much the lighter. Reactants and products are each at their lowest found, and apart, from runs that aren't among those timed here. Atoms count as bonded within 1.22 times the sum of their covalent radii plus 0.1 Å, and hollows of different stacking aren't told apart.", "search": "The learned potential PET-MAD began 18 scans and 40 guesses with the bonds half made, and refined the lowest, which it also tried at 24 other places. Another learned potential climbed from 32 copies of the lowest tops. DFT tried 2 of the lowest paths, and a lower one may exist. Moves between sites and conformers are taken to be faster than the step. One calculator jumped between all these structures, which is the likely cause of any warning on its trajectory's energy.", "known_errors": ["Against 15 barriers of small molecules on Ru, Rh, Ir and NiAl, derived from measurements (three are those of functionals that match molecular beams, one of them RPBE), the mean absolute error was 0.41 eV (46% of the mean size) in rev-vdW-DF2, 0.50 (55%) in r²SCAN+rVV10, 0.35 (39%) in optB88-vdW and 0.16 (18%) in RPBE. On average rev-vdW-DF2 put the 7 from the gas 0.56 eV (77%) too low, the 5 splittings on the surface 0.29 eV (31%) too low and the 3 recombinations 0.28 eV (22%) too high. In rev-vdW-DF2, 29 differences between them of over 0.2 eV (0.87 on average) were 58% off, and 86% had the right sign. So rev-vdW-DF2 missed our pass mark (0.2 eV and 25%, with differences under 50% off and 85% right in sign). RPBE met it. Trends between faces are barely tested. No measured case had a halogen, a precursor or a large ligand, or was on Mo or a silicide.", "In all 26 whole reactions that were checked against tabulated enthalpies (of metal halides, carbonyls and RuO₄), all four methods put the way from the gaseous precursor to the film too far uphill, by a mean 1.6 to 1.9 eV a molecule (47% to 57% of the mean size). Their spread doesn't show this error, and how it's shared among the steps is unknown.", "A random 162 steps were searched again on PET-MAD alone, about three times as hard and from another seed. In rev-vdW-DF2 its top was over 0.1 eV lower (about 14% of a typical barrier) in 24, and that much higher in 11. Only 10 of the lower ones were converged saddles that lead to the products, and those were at most 0.5 eV lower.", "As a test of the program alone, VASP made r²SCAN+rVV10 single points on the same structures for 1099 steps of smaller fragments without spin. Its barriers differed from our DFT code's by a mean 0.004 eV (0.6% of their mean size), and by at most 0.03."], "outcome": "The top is a saddle that was converged on DFT's forces, with a negative curvature along its mode. DFT relaxations from its two sides gave the structures before and after it. Those could stop at 0.05 eV/Å, so either may be a shelf and no true minimum.", "top_above_the_reactants_eV": {"rev-vdW-DF2": 2.26, "r²SCAN+rVV10": 2.38, "optB88-vdW": 2.31, "RPBE": 2.21, "range": "0.17 eV, 7% of their mean size (0.12 eV without RPBE)"}, "reaction_energy_eV": {"rev-vdW-DF2": 0.98, "r²SCAN+rVV10": 1.15, "optB88-vdW": 0.96, "RPBE": 0.78, "range": "0.37 eV, 38% of their mean size (0.19 eV without RPBE)", "signs": "agree"}, "rates": {"about": "By transition-state theory, at kT/h over the highest in free energy of the top and the two sides, with no tunnelling, diffusion or count of equivalent paths. Where two fragments meet, a constant is per site, and is to be multiplied by both coverages. The adsorbate's atoms vibrate harmonically on a rigid slab, with imaginary modes and those under 50 cm⁻¹ raised to that, which understates the entropy of what is loosely bound.", "°C": [200, 300, 400], "forward": {"rev-vdW-DF2_zero_point_change_to_the_top_eV": -0.04, "rev-vdW-DF2_prefactor_over_the_top_at_300_°C_per_s": "4.2e+12", "log10_rate_constant_per_s": {"rev-vdW-DF2": [-11.0, -6.9, -3.9], "r²SCAN+rVV10": [-12.3, -7.9, -4.8], "optB88-vdW": [-11.6, -7.3, -4.3], "RPBE": [-10.6, -6.5, -3.6], "range": [1.7, 1.4, 1.2], "range_without_RPBE": [1.3, 1.0, 0.9]}}, "backward": {"rev-vdW-DF2_zero_point_change_to_the_top_eV": -0.13, "rev-vdW-DF2_prefactor_over_the_top_at_300_°C_per_s": "2.3e+10", "log10_rate_constant_per_s": {"rev-vdW-DF2": [-1.9, 0.2, 1.7], "r²SCAN+rVV10": [-1.2, 0.8, 2.2], "optB88-vdW": [-2.6, -0.4, 1.2], "RPBE": [-3.5, -1.1, 0.6], "range": [2.3, 1.9, 1.6], "range_without_RPBE": [1.4, 1.2, 1.0]}}}, "in_rev-vdW-DF2": {"apart": {"Al(CH3)*": "Al to 4 Al and 1 Ti", "H*": "H to 1 Al and 2 Ti", "Al*": "Al to 4 Al and 1 Ti", "CH4*": "no bond to the slab"}, "along_the_path": {"before": {"eV_against_the_top_on_the_structures_mesh": -1.71, "parting_Al1–C2_Å": 1.97, "forming_C2–H6_Å": 2.85, "bonded": "Al to 3 Al and 1 Ti; H to 1 Al"}, "top": {"eV_against_the_top_on_the_structures_mesh": 0.0, "parting_Al1–C2_Å": 2.17, "forming_C2–H6_Å": 1.48, "bonded": "Al to 4 Al and 2 Ti"}, "after": {"eV_against_the_top_on_the_structures_mesh": -1.3, "parting_Al1–C2_Å": 4.33, "forming_C2–H6_Å": 1.1, "bonded": "Al to 4 Al and 1 Ti"}}, "at_the_top": {"bonds_to_the_slab_Å": {"Al1–Ti(s)": [2.55, 3.18], "Al1–Al(s)": [2.59, 2.63, 3.02, 3.13]}, "own_bonds_Å": {"Al1–C2": 2.17, "C2–H3": 1.1, "C2–H4": 1.1, "C2–H5": 1.1, "Al1–H6": 1.74}, "bader_charge_e": "not given, as its basins were doubtful", "work_function_eV": {"clean": 4.29, "with_it": 3.79}, "d_band_centre_of_the_bonded_atoms_when_clean_eV": 1.13, "largest_move_of_a_slab_atom_Å": 0.26, "wavenumbers_cm-1": "1371i 67 104 111 120 220 230 382 454 782 837 1133 1349 1395 1547 2914 2995 3057", "structure_Å": "Al1 0.00 0.00 1.07; C2 -0.40 0.50 3.15; H3 0.09 -0.41 3.52; H4 -1.34 0.59 3.71; H5 0.22 1.39 3.32; H6 -1.27 0.77 1.98; Ti(s) 0.06 -0.62 -1.40; Ti(s) 0.06 2.16 -1.26; Al(s) 2.15 -2.00 -0.02; Al(s) -2.03 -1.95 -0.02; Al(s) 2.27 0.82 0.03; Al(s) -2.24 0.85 0.08"}}, "run_times": ["a search for a fragment's poses with the learned potential PET-MAD (89 atoms): 190 s on 16 vCPUs (Intel Xeon).", "a search for a step's saddles with the learned potential PET-MAD (90 atoms): 2,571 s on 16 vCPUs (AMD EPYC).", "rev-vdW-DF2 search for a saddle and its ends in our DFT code, with the learned potential PET-MAD choosing the steps (90 atoms): 982 s on 16 vCPUs (AMD EPYC).", "rev-vdW-DF2 relaxation of a slab in our DFT code (84 atoms): 24 s on 16 vCPUs (AMD EPYC).", "rev-vdW-DF2 single point on a slab in our DFT code, with a search for lower electronic states, 3 runs (84 to 90 atoms): 22 to 321 s each on 16 vCPUs (AMD EPYC).", "r²SCAN+rVV10 single point on a slab in our DFT code, with a search for lower electronic states, 2 runs (84 to 90 atoms): 85 to 143 s each on 16 vCPUs (AMD EPYC).", "optB88-vdW single point on a slab in our DFT code, with a search for lower electronic states, 2 runs (84 to 90 atoms): 35 to 146 s each on 16 vCPUs (AMD EPYC, Intel Xeon).", "RPBE single point on a slab in our DFT code, with a search for lower electronic states, 2 runs (84 to 90 atoms): 26 to 42 s each on 16 vCPUs (AMD EPYC).", "searches for saddles and their ends with a learned potential, and not DFT (90 atoms): 24 s on one shared H100.", "rev-vdW-DF2 force constants of an adsorbate by finite differences in our DFT code (90 atoms): 712 s on 16 vCPUs (Intel Xeon)."]}